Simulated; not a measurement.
{"material": "amorphous Si₄₄B₄₀Al₁₆ oxynitride with 27% N", "family": "silicate glasses and oxynitrides", "design": {"base": "Si", "second": "Al", "second_percent": 16, "third": "B", "third_percent": 40, "fourth": null, "fourth_percent": 0, "nitrogen": 27}, "nominal_atomic_percent": {"Al": 6.36, "B": 15.9, "N": 16.27, "O": 43.98, "Si": 17.49}, "method": "One cell of this glass, which learned potentials quenched from the melt and DFT then relaxed. One cell's values scatter about the glass's. Springs kept the hot anions from pairing. So fast a quench leaves more disorder than a real glass has, and the composition may really crystallise or unmix. VASP then calculated the cells in r²SCAN+rVV10 at one k-point, without spin. A cell counts as relaxed if no force is over 0.15 eV/Å. A learned potential proposes how the ions follow a strain or a field, and directions in which it slides are pinned. That can leave one cell's modulus a fifth too high. The moduli are Voigt's averages, an upper bound. Neighbours are counted within 1.32 times the cation's usual distance to its three nearest anions, and their means are over the cations. The mean bond length averages each kind of bond's median. The formation energy is from the elements' crystals and molecules, whose runs had their own cutoff and k-meshes, with no correction. The electrons' responses are plain r²SCAN's. The spectrum is of independent electrons on a finer mesh, with the empty bands raised by HSE06's shift. Tauc's line is fitted where α is 30,000 to 200,000 per cm, and no gap is given where it ends well below the cells' lowest transitions. The index is at 633 nm, from ε∞ in a finite field, with that spectrum's dispersion.", "check_against_measurements": {"summary": "Against measurements on dense films and bulk glasses of oxides and oxynitrides, this method's mean error, and its root-mean-square error in a change, were: density 1% low and 5% (45 cases); Young's modulus 18% low and 21% (29 cases); index 1% high and 3% (34 cases); dielectric constant κ 3% low and 37% (76 cases); Tauc gap 13% low and 23% (31 cases, and 1 with no value). Over amorphous materials of all sorts, they were 1% high and 2% for 50 bond lengths, and 1% high and 13% for 53 coordination numbers. No formation energy or thermal conductivity was compared.", "properties": {"density": {"bar": "met", "least_change_taken_as_resolved": "12%"}, "Young's modulus": {"bar": "missed, with an error in a change of 21% (23% among films), against a bar of 11% and 64% for predicting no change", "least_change_taken_as_resolved": "26%"}, "refractive index": {"bar": "missed, with an error in a change of 4.1% among films, against a bar of 3.5% and 19% for predicting no change", "least_change_taken_as_resolved": "7%"}, "dielectric constant κ": {"bar": "missed, with an error in a change of 37% (45% among films), against a bar of 15% and 90% for predicting no change", "least_change_taken_as_resolved": "57%"}, "Tauc gap": {"bar": "missed, with an error in a change of 23%, against a bar of 9% and 39% for predicting no change", "least_change_taken_as_resolved": "26%"}, "mean bond length": {"bar": "missed, with an error in a change of 2.7% among films, against a bar of 2% and 22% for predicting no change", "least_change_taken_as_resolved": "4%"}, "mean coordination number": {"bar": "missed, with an error in a change of 13% (15% among films), against a bar of 10% and 69% for predicting no change", "least_change_taken_as_resolved": "17%"}}}, "caution": "Some of these results are doubtful; see the notes after them.", "atoms_in_the_cell": {"Al": 7, "B": 16, "N": 17, "O": 45, "Si": 18}, "density_g_per_cm3": 2.216, "youngs_modulus_gpa": 69.139, "mean_coordination": 3.561, "mean_bond_length_angstrom": 1.603, "formation_energy_ev_per_atom": -2.271, "bulk_modulus_gpa": 54.734, "shear_modulus_gpa": 26.809, "failures": [], "structure_from_the_learned_potential": {"cubic_cell_side_angstrom": 11.088, "positions_angstrom": {"Al": [[7.462, 0.126, 8.844], [1.172, 7.204, 4.693], [4.528, 4.685, 10.772], [6.521, 2.535, 6.919], [9.704, 4.357, 0.04], [1.177, 8.387, 1.615], [8.291, 8.644, 10.181]], "B": [[5.716, 6.495, 1.449], [6.282, 7.478, 8.701], [6.558, 10.556, 0.083], [2.604, 8.621, 6.312], [4.753, 8.762, 7.085], [10.976, 0.373, 6.332], [10.645, 2.177, 7.878], [9.808, 9.996, 8.002], [8.367, 9.737, 1.647], [8.342, 6.333, 9.99], [7.6, 2.794, 4.208], [8.944, 1.976, 10.609], [1.717, 10.484, 4.794], [1.155, 1.761, 4.714], [8.221, 3.003, 1.8], [0.874, 9.343, 6.752]], "N": [[8.641, 4.96, 9.786], [7.429, 2.375, 2.832], [1.438, 2.867, 4.199], [7.624, 9.662, 0.448], [3.942, 9.361, 6.198], [8.978, 4.162, 1.736], [2.115, 5.617, 4.258], [4.844, 8.624, 3.604], [7.254, 7.166, 9.498], [1.436, 9.206, 5.389], [9.292, 7.186, 10.68], [2.902, 10.676, 3.952], [0.858, 0.501, 5.249], [8.825, 9.891, 8.851], [10.817, 10.201, 7.073], [5.396, 8.038, 7.922], [7.222, 1.97, 5.3]], "O": [[10.134, 3.366, 8.159], [4.863, 6.182, 4.905], [2.698, 7.757, 2.144], [8.913, 7.974, 6.905], [8.188, 10.824, 2.51], [1.359, 4.387, 1.925], [5.114, 7.683, 1.041], [8.411, 1.389, 9.558], [4.854, 2.794, 7.102], [3.86, 10.009, 1.519], [7.484, 3.592, 7.779], [2.675, 7.267, 5.917], [0.771, 7.868, 11.088], [6.97, 7.763, 5.051], [2.545, 3.243, 8.307], [5.57, 10.966, 4.86], [10.707, 4.748, 3.801], [6.188, 10.648, 9.877], [10.055, 2.688, 10.736], [8.205, 4.048, 4.339], [2.745, 1.26, 1.677], [11.06, 6.913, 5.915], [10.906, 6.991, 8.586], [9.19, 5.481, 7.16], [0.205, 5.303, 10.817], [6.687, 0.698, 7.345], [0.557, 1.606, 8.66], [3.457, 4.921, 6.66], [1.829, 8.84, 7.551], [4.696, 4.629, 9.046], [2.85, 1.166, 10.049], [6.089, 0.391, 1.043], [0.26, 7.658, 3.073], [10.278, 1.471, 6.749], [9.403, 8.711, 4.474], [1.724, 3.06, 10.854], [6.238, 6.472, 2.739], [9.337, 8.811, 1.92], [7.868, 10.176, 5.814], [1.224, 10.126, 1.874], [8.934, 6.464, 3.205], [2.926, 5.421, 11.044], [5.758, 5.435, 0.648], [4.323, 3.037, 0.357], [8.16, 1.964, 0.769]], "Si": [[8.243, 8.615, 5.575], [1.197, 4.395, 3.57], [10.079, 6.811, 7.147], [5.762, 7.248, 4.083], [10.889, 6.944, 10.236], [3.972, 3.918, 7.808], [7.299, 0.958, 1.926], [4.347, 9.934, 4.593], [1.864, 2.245, 9.317], [9.719, 7.861, 3.16], [8.8, 4.322, 8.219], [1.629, 4.665, 0.387], [6.877, 0.363, 5.692], [4.117, 8.482, 2.03], [3.125, 2.028, 0.335], [3.347, 5.853, 5.383], [9.187, 4.858, 3.295], [2.628, 10.818, 2.225]]}}, "structure_relaxed_by_dft": {"cubic_cell_side_angstrom": 11.1, "positions_angstrom": {"Al": [[7.458, 0.135, 8.86], [1.172, 7.2, 4.708], [4.536, 4.697, 10.788], [6.521, 2.527, 6.933], [9.719, 4.351, 0.038], [1.187, 8.385, 1.629], [8.292, 8.652, 10.183]], "B": [[5.738, 6.512, 1.449], [6.28, 7.533, 8.716], [6.569, 10.574, 0.107], [2.58, 8.64, 6.309], [4.738, 8.843, 7.104], [10.959, 0.378, 6.32], [10.646, 2.192, 7.876], [9.796, 10.007, 7.996], [8.385, 9.723, 1.651], [8.336, 6.336, 10.003], [7.616, 2.791, 4.223], [8.977, 1.955, 10.616], [1.694, 10.491, 4.78], [1.146, 1.756, 4.693], [8.267, 2.978, 1.814], [0.842, 9.356, 6.749]], "N": [[8.646, 4.959, 9.803], [7.471, 2.356, 2.847], [1.509, 2.837, 4.154], [7.639, 9.67, 0.452], [3.903, 9.397, 6.202], [9.011, 4.147, 1.744], [2.113, 5.61, 4.272], [4.863, 8.654, 3.605], [7.237, 7.177, 9.527], [1.415, 9.215, 5.383], [9.293, 7.191, 10.685], [2.89, 10.686, 3.949], [0.826, 0.496, 5.226], [8.808, 9.896, 8.846], [10.797, 10.215, 7.052], [5.437, 8.156, 7.929], [7.229, 1.967, 5.311]], "O": [[10.14, 3.384, 8.169], [4.866, 6.208, 4.899], [2.715, 7.771, 2.158], [8.94, 7.993, 6.913], [8.222, 10.806, 2.53], [1.351, 4.397, 1.925], [5.128, 7.701, 1.041], [8.428, 1.391, 9.56], [4.852, 2.791, 7.12], [3.862, 10.027, 1.514], [7.489, 3.588, 7.782], [2.675, 7.28, 5.914], [0.767, 7.861, 0.021], [6.991, 7.772, 5.059], [2.543, 3.269, 8.314], [5.568, 10.977, 4.877], [10.729, 4.704, 3.822], [6.192, 10.695, 9.916], [10.08, 2.689, 10.743], [8.213, 4.052, 4.35], [2.736, 1.26, 1.657], [11.071, 6.891, 5.92], [10.916, 6.998, 8.599], [9.182, 5.501, 7.185], [0.202, 5.307, 10.829], [6.688, 0.697, 7.354], [0.557, 1.625, 8.652], [3.481, 4.945, 6.671], [1.794, 8.855, 7.557], [4.699, 4.638, 9.062], [2.855, 1.181, 10.043], [6.1, 0.39, 1.09], [0.274, 7.653, 3.082], [10.272, 1.482, 6.751], [9.42, 8.713, 4.477], [1.727, 3.071, 10.861], [6.267, 6.504, 2.742], [9.345, 8.781, 1.918], [7.878, 10.188, 5.814], [1.223, 10.128, 1.867], [8.972, 6.45, 3.222], [2.932, 5.424, 11.06], [5.77, 5.445, 0.651], [4.324, 3.05, 0.355], [8.223, 1.912, 0.789]], "Si": [[8.261, 8.627, 5.583], [1.211, 4.379, 3.577], [10.092, 6.813, 7.157], [5.778, 7.274, 4.087], [10.892, 6.954, 10.25], [3.978, 3.932, 7.818], [7.34, 0.938, 1.946], [4.336, 9.953, 4.603], [1.863, 2.258, 9.315], [9.743, 7.854, 3.169], [8.798, 4.328, 8.234], [1.629, 4.676, 0.39], [6.88, 0.362, 5.703], [4.134, 8.502, 2.032], [3.131, 2.033, 0.325], [3.353, 5.868, 5.387], [9.211, 4.841, 3.308], [2.627, 10.831, 2.222]]}}, "notes_on_the_results": {"known_limit": "Over the 6 cells of amorphous Si₄₄B₄₀Al₁₆ oxynitride with 27% N, 10 of the 96 B atoms have only two neighbours. The learned potential's fast quench often leaves such atoms, so boron's coordination here, and the properties that depend on it, needn't be a real glass's."}, "run_times": ["melt and quench on the learned potential PET-MAD-S 1.6 (with VASP's single points, to correct its pressure), 6 runs (98 to 103 atoms): 3,777 to 5,904 s each on 4 vCPUs (AMD EPYC, Intel Xeon).", "r²SCAN+rVV10 relaxation in VASP, 6 runs (98 to 103 atoms): 262 to 582 s each on 16 vCPUs (AMD EPYC, Intel Xeon).", "r²SCAN response to a field in VASP, 4 runs (98 to 103 atoms): 622 to 1,195 s each on 16 vCPUs (AMD EPYC, Intel Xeon).", "r²SCAN+rVV10 force constants in VASP, 4 runs (98 to 103 atoms): 373 to 607 s each on 16 vCPUs (AMD EPYC, Intel Xeon).", "r²SCAN+rVV10 elastic constants in VASP, 6 runs (98 to 103 atoms): 545 to 752 s each on 16 vCPUs (AMD EPYC, Intel Xeon).", "HSE06 levels in VASP, 4 runs (98 to 103 atoms): 91 to 132 s each on 16 vCPUs (AMD EPYC, Intel Xeon).", "r²SCAN optical spectrum in VASP, 4 runs (98 to 103 atoms): 408 to 535 s each on 16 vCPUs (AMD EPYC).", "r²SCAN response to a field in VASP (again, by damped steps, as the Born charges had missed their sum rule) (103 atoms): 820 s on 16 vCPUs (Intel Xeon)."]}